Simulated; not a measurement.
{"formula": "Ce3Rh2Ge2", "space_group": "Pbcm", "property": "relaxed structure and formation energy", "method": {"name": "r²SCAN", "program": "dft", "known_error": "On alloys and other crystals with few anions or none in our tests, it missed measured formation enthalpies by 0.05 eV per atom and volumes by 1.5% on average. Its competing phases and elements may have used any of our builds. Put on one zero, their energies agreed within 0.13 meV per atom in nine of ten, but about one magnetic run in fifty ended in another state."}, "notes": ["A learned potential took the relaxation's first steps, and DFT finished it. No distortion of lower symmetry was looked for, except any that an order of spins or orbitals brings, so the crystal may be unstable against one.", "The hull is built from a list of measured and predicted phases of these elements, in the same method. Most of those were relaxed by a learned potential and then loosely by DFT, which in a few left the potential's cell as it was.", "In our tests the cohesive energies of 22 transition metals missed by 0.4 eV per atom on average, and a compound carries its elements' errors in proportion.", "The states at the Fermi level are averaged over about 0.1 eV.", "A label such as Ce1 counts that element's sites, in the structure's order.", "The formation energy is relative to fcc Ce, fcc Rh and diamond Ge.", "Our list of phases has no other structure of this formula, so none was compared.", "r²SCAN leaves the 4f electron of trivalent Ce at the Fermi level, which can make an insulator a metal. A partly filled 4f shell has several states in r²SCAN, and a calculation can end in one that is up to 0.1 eV per atom above the lowest.", "r²SCAN can give a metal moments that are too large, or that the real one lacks, and can choose the wrong order.", "The moment on Ce is the spin alone, without the orbital moment, which opposes the spin and is usually larger."], "caution": "Some of these results are doubtful; see the notes after them.", "structure": {"cell": {"a": 5.594, "b": 8.173, "c": 13.426}, "sites": [["Ce", "4d", 0.1466, 0.2416, 0.25], ["Ce", "8e", 0.3422, 0.6028, 0.0957], ["Rh", "8e", 0.1139, 0.5429, 0.5927], ["Ge", "4c", 0.1672, 0.25, 0], ["Ge", "4d", 0.3538, 0.8902, 0.25]], "relaxed_in": "r²SCAN", "before_relaxation": {"source": "a calculated one from the Materials Project", "space_group": "Pbcm", "cell": {"a": 5.609, "b": 8.081, "c": 13.309}, "sites": [["Ce", "4d", 0.1363, 0.2419, 0.25], ["Ce", "8e", 0.3441, 0.6033, 0.0977], ["Rh", "8e", 0.1213, 0.5421, 0.5931], ["Ge", "4c", 0.1754, 0.25, 0], ["Ge", "4d", 0.3692, 0.8924, 0.25]]}}, "values": {"formation_energy_eV_per_atom": -0.927, "energy_above_hull_meV_per_atom": 0, "cohesive_energy_eV_per_atom": 5.29, "band_gap_eV": 0.0, "states_at_fermi_level_per_eV_per_atom": 1.06, "unenhanced_sommerfeld_coefficient_mJ_per_K2_per_mol_of_atoms": 2.5, "density_g_per_cm3": 8.35, "volume_Å3_per_atom": 21.92, "magnetic_order": "antiferromagnetic", "kind_of_order_is_decided_in_this_method": false, "net_moment_μB_per_formula_unit": 0.0, "dimensions_of_bonding": 3, "is_polar": false, "nearest_neighbours_Å": {"Rh–Ge": 2.56, "Ce–Rh": 2.82, "Ce–Ge": 3.05}, "neighbours": {"Ce1": "5 Ge (2 at 3.05, 1 at 3.10 and 2 at 3.36 Å), 4 Rh (2 at 3.11 and 2 at 3.15 Å) and 6 Ce (2 at 3.61, 2 at 3.71 and 2 at 3.77 Å)", "Ce2": "4 Rh at 2.82 to 3.27 Å, 5 Ge at 3.13 to 3.35 Å and 5 Ce at 3.52 to 3.77 Å", "Rh": "3 Ge (1 at 2.56, 1 at 2.62 and 1 at 2.71 Å), 6 Ce at 2.82 to 3.27 Å and 1 Rh at 2.88 Å", "Ge1": "4 Rh (2 at 2.62 and 2 at 2.71 Å) and 8 Ce at 3.26 to 3.36 Å", "Ge2": "2 Rh at 2.56 Å (111° apart) and 7 Ce at 3.05 to 3.19 Å"}, "lowest_mixture_of_other_formulas": [{"formula": "Ce4Rh4Ge3", "space_group": "C2/c", "share_of_atoms": 0.524, "formation_energy_eV_per_atom": -0.955, "structure_is_by_analogy": true}, {"formula": "Ce3RhGe2", "space_group": "Pnma", "share_of_atoms": 0.429, "formation_energy_eV_per_atom": -0.907, "structure_is_from": "Alexandria"}, {"formula": "CeRh", "space_group": "Cmcm", "share_of_atoms": 0.048, "formation_energy_eV_per_atom": -0.794, "structure_is_from": "the Materials Project"}], "energy_above_that_mixture_meV_per_atom": 0}, "notes_on_the_results": {"notes": ["The relaxed crystal is itself among the listed phases, one from the Materials Project, and the Materials Project or the COD lists a sample in its space group.", "The magnetic order is undecided, since the lowest states are too close to rank with confidence."]}, "run_times": {"relaxation_and_ground_state": ["The learned potential PET-MAD, first guess at the structure, which DFT may not use (28 atoms): 12 s on 4 vCPUs (Intel Xeon).", "r²SCAN single point (28 atoms, 16 k-points, spin-polarised): 82 s on 4 vCPUs (AMD EPYC).", "r²SCAN single point, 61 runs: from 16 s (28 atoms, 60 k-points, light settings) to 5.4 min (28 atoms, 60 k-points, spin-polarised, light settings) on 16 vCPUs (AMD EPYC), summing to 2.0 h.", "r²SCAN relaxation, 4 runs (spin-polarised): from 57 s (28 atoms, 60 k-points, 3 steps) to 4.5 min (28 atoms, 60 k-points, 7 steps) on 16 vCPUs (AMD EPYC), summing to 11 min.", "r²SCAN single point, with its SCF unconverged, 2 runs (28 atoms, 60 k-points, spin-polarised, light settings): 6.8 to 12 min each on 16 vCPUs (AMD EPYC).", "r²SCAN single point, 4 runs (spin-polarised): from 4.2 min (56 atoms, 32 k-points, light settings) to 1.8 h (56 atoms, 72 k-points) on 32 vCPUs (AMD EPYC), summing to 2.3 h.", "r²SCAN single point, 6 runs (spin-polarised, light settings): from 10 min to 82 min (both of those: 28 atoms, 60 k-points) on 16 vCPUs (AMD EPYC), summing to 3.4 h.", "r²SCAN relaxation (56 atoms, 36 k-points, spin-polarised, 8 steps): 3.4 h on 32 vCPUs (AMD EPYC).", "r²SCAN single point with band energies (56 atoms, 72 k-points, bands at 81 k-points, spin-polarised): 7.0 min on 16 vCPUs (AMD EPYC).", "Together these used 279 vCPU-hours."]}}